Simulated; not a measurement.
{"formula": "Ga2S3", "space_group": "Cm", "property": "Seebeck coefficient against doping and temperature", "of": {"carriers": "electrons"}, "method": {"name": "Boltzmann equation at a constant relaxation time, on r²SCAN's bands with spin–orbit coupling and without rVV10", "program": "The DFT code and BoltzTraP2 26.3.1", "known_error": "In our only tests with gaps over 1 eV in r²SCAN, on three oxides and TiCoSb, whose gaps reach 2.2 eV, it fell short of all 14 measured coefficients, typically by a third. Our checks add no k-points between the lines that a note describes, so a value can occasionally be off by several times what they show, above all where many bands cross near an edge, as in a supercell."}, "notes": ["Each mass is that of one parabolic band with as many electrons and the same conductivity or Seebeck coefficient.", "While one sign of carrier conducts, the coefficient depends on how the relaxation time changes with energy, and not on its length. The second set of values has scattering in proportion to the density of states, which in doped crystals missed measurements by more, nearly always falling short, and sometimes had the wrong sign.", "Doping only moves the Fermi level in the static crystal's bands, which is crude at 10²¹ per cm³. Phonon drag and polarons are left out, and whether the crystal can be so doped or so heated isn't calculated.", "The remaining notes are on the crystal's structure and ground state.", "The gap in r²SCAN+rVV10 is typically 20 to 30% too narrow, by our tests."], "caution": "Some of these results are doubtful; see the notes after them.", "values": {"net_doping_per_cm3": [1e+18, 1e+19, 1e+20, 1e+21], "seebeck_coefficient_microvolt_per_K": {"300 K": [-400, -220, -115, -38], "600 K": [-555, -362, -196, -73], "900 K": [-636, -440, -254, -104]}, "seebeck_coefficient_with_scattering_by_density_of_states_microvolt_per_K": {"300 K": [-318, -132, -22, -25], "600 K": [-431, -238, -86, -35], "900 K": [-513, -318, -145, -45]}, "seebeck_coefficient_by_axis_microvolt_per_K": {"best conducting": {"300 K": [-416, -239, -133, -39], "600 K": [-582, -388, -216, -75], "900 K": [-657, -460, -271, -107]}, "second": {"300 K": [-385, -202, -85, -19], "600 K": [-505, -311, -139, -36], "900 K": [-570, -373, -187, -64]}, "third": {"300 K": [-368, -181, -42, -47], "600 K": [-469, -274, -101, -71], "900 K": [-541, -345, -165, -106]}}, "conductivity_over_relaxation_time_1e18_per_ohm_m_s": {"300 K": [0.07, 0.68, 5.6, 41], "600 K": [0.057, 0.56, 5.1, 40], "900 K": [0.049, 0.48, 4.6, 37]}, "conductivity_over_relaxation_time_by_axis_1e18_per_ohm_m_s": {"best conducting": {"300 K": [0.12, 1.2, 12, 110], "600 K": [0.12, 1.2, 12, 110], "900 K": [0.11, 1.1, 11, 100]}, "second": {"300 K": [0.052, 0.49, 3.3, 6.6], "600 K": [0.033, 0.32, 2.4, 7.1], "900 K": [0.021, 0.21, 1.8, 7.1]}, "third": {"300 K": [0.038, 0.34, 1.6, 2.5], "600 K": [0.019, 0.18, 1.1, 2.7], "900 K": [0.01, 0.1, 0.76, 2.9]}}, "undoped_seebeck_coefficient_microvolt_per_K": {"900 K": -513}, "undoped_seebeck_coefficient_with_scattering_by_density_of_states_microvolt_per_K": {"900 K": -973}, "undoped_seebeck_coefficient_by_axis_microvolt_per_K": {"best conducting": {"900 K": -402}, "second": {"900 K": -1109}, "third": {"900 K": -1031}}, "undoped_conductivity_over_relaxation_time_1e18_per_ohm_m_s": {"900 K": 4.2e-05}, "undoped_conductivity_over_relaxation_time_by_axis_1e18_per_ohm_m_s": {"best conducting": {"900 K": 0.00011}, "second": {"900 K": 1.4e-05}, "third": {"900 K": 7e-06}}, "undoped_carriers_of_each_sign_per_cm3": {"900 K": 620000000000000.0}, "fermi_level_above_the_conduction_band_bottom_eV": {"300 K": [-0.05, 0.02, 0.12, 0.34], "600 K": [-0.18, -0.06, 0.09, 0.33], "900 K": [-0.34, -0.16, 0.03, 0.31]}, "conductivity_mass_in_electron_masses": {"300 K": [0.4, 0.41, 0.5, 0.69], "600 K": [0.5, 0.51, 0.56, 0.71], "900 K": [0.58, 0.58, 0.61, 0.75]}, "seebeck_mass_in_electron_masses": {"300 K": [0.48, 0.53, 0.92, 1.3], "600 K": [0.81, 0.83, 1.0, 1.3], "900 K": [1.0, 1.0, 1.1, 1.3]}, "highest_power_factor_over_relaxation_time_1e10_W_per_m_K2_s": {"300 K": 7.8, "600 K": 24, "900 K": 43}, "doping_at_that_power_factor_per_cm3": {"300 K": 2e+20, "600 K": 4e+20, "900 K": 6e+20}, "seebeck_coefficient_at_that_power_factor_microvolt_per_K": {"300 K": -94, "600 K": -117, "900 K": -135}, "with_a_coefficient_of_at_least_100_microvolt_per_K": {"highest_power_factor_over_relaxation_time_1e10_W_per_m_K2_s": {"300 K": 7.8}, "doping_at_that_power_factor_per_cm3": {"300 K": 1e+20}, "seebeck_coefficient_at_that_power_factor_microvolt_per_K": {"300 K": -102}}, "gap_of_these_bands_eV": 1.99}, "structure": {"cell": {"a": 15.758, "b": 3.666, "c": 8.907, "beta": 114.42}, "sites": [["Ga", "2a", 0, 0, 0], ["Ga", "2a", 0.0603, 0, 0.418], ["Ga", "2a", 0.296, 0, 0.6751], ["Ga", "2a", 0.6419, 0, 0.8133], ["S", "2a", 0.1999, 0, 0.4146], ["S", "2a", 0.2399, 0, 0.8783], ["S", "2a", 0.5289, 0, 0.5553], ["S", "2a", 0.5967, 0, 0.0264], ["S", "2a", 0.8942, 0, 0.7275], ["S", "2a", 0.9368, 0, 0.1767]], "relaxed_in": "r²SCAN+rVV10", "starting_structure": "a calculated one from the Alexandria database"}, "ground_state": {"method": "r²SCAN+rVV10", "program": "dft", "energy_above_hull_meV_per_atom": 21, "magnetic_order": "none"}, "notes_on_the_results": {"notes": ["The bands have a gap of 1.99 eV, against a gap of 1.99 eV without spin–orbit coupling.", "Within 0.3 eV of their bottom, the conduction bands have minima at Γ (one valley) and at the zone-boundary point k = (1, 0, 0) (one valley, 0.10 eV higher). Here k is in the reciprocal axes of the conventional cell. Valleys with a barrier of under 15 meV between them count as one. Where two bands cross, the interpolation can make the crossing look like a valley.", "The sums count the calculated bands' states within 1.2 eV of the band edges, with BoltzTraP2's limit on the Fermi function's argument (fd._FD_XMAX) set to 60. For the second set, our script finds the mean squared velocity at each energy in bins of 0.005 meV, on up to eight randomly shifted k-meshes.", "BoltzTraP2 interpolated the bands from 613 k-points that symmetry leaves distinct, and misses further points near the edges by about 1 meV. The crystal's lattice planes lie up to 8.1 Å apart, so each k-point near a band edge was put on a line of 16 across the zone, at right angles to those planes. As a check, the sums were repeated with lines of half as many, and with a Fourier series that is smoother from one line to the next, each time with other random shifts. That changes the given tables of Seebeck coefficients and conductivities by 2% or less, with a coefficient's size taken as at least 86 μV/K and at most 500.", "The undoped values hang on the gap, and the coefficient above all on the assumption that electrons and holes have the same relaxation time. At 900 K they hold only for a perfect crystal, since a real one's defects can outnumber so few carriers. At 300 and 600 K so few carriers cross the gap that they aren't given.", "The values without an axis are for grains of all orientations side by side. In so low a symmetry the axes are the conductivity's principal ones, which are found anew at each doping and temperature. It can conduct under 5% as well along the third as it does at best, so the coefficient there is of little use.", "The highest power factor is sought among the dopings of 10¹⁷ to 10²¹ per cm³ that give the coefficient the carriers' own sign, and leave the Fermi level within 0.5 eV of the gap. At 300 K its coefficient is under 100 μV/K in size, so the carriers' own conduction of heat would leave a poor thermoelectric.", "The remaining notes are on the crystal's structure and ground state.", "The crystal lies 21 meV per atom above another structure of this formula, a measured one (COD 8101056) in space group Cc."]}, "run_times": {"this_property": ["r²SCAN single point, 2 runs (10 atoms): 13 s (60 k-points) and 19 s (160 k-points) on 4 vCPUs (AMD EPYC).", "r²SCAN single point with band energies (10 atoms, 60 k-points, bands at 89 k-points): 9 s on 16 vCPUs (AMD EPYC).", "r²SCAN single point with band energies (10 atoms, 60 k-points, bands at 16 k-points): 16 s on 4 vCPUs (AMD EPYC).", "r²SCAN+SOC single point with band energies, 3 runs (10 atoms, 60 k-points): from 24 s (bands at 50 k-points) to 68 s (bands at 107 k-points) on 16 vCPUs, summing to 2.0 min.", "r²SCAN+SOC single point with band energies, 2 runs (10 atoms, 60 k-points, bands at 146 k-points): 3.5 to 8.3 min each on 4 vCPUs (Intel Xeon).", "BoltzTraP2, band interpolation and Boltzmann transport, 3 runs (10 atoms, 12 bands): from 17 s to 17 s (both of those: 613 irreducible k-points) on 4 vCPUs (Intel Xeon), summing to 51 s.", "BoltzTraP2, band interpolation and search for valleys (10 atoms, 12 bands, 327 irreducible k-points): 4 s on 4 vCPUs (AMD EPYC).", "Together these used 88 vCPU-minutes."]}}